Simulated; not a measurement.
{"formula": "SrBeHf2N4", "space_group": "Cmcm", "property": "effective masses", "method": {"name": "r²SCAN without spin–orbit coupling or phonons, as the bare bands' conductivity masses, averaged over each edge's carriers at 300 K", "program": "The DFT code and BoltzTraP2 26.3.1", "known_error": "In our tests against HSE06 with spin–orbit coupling, r²SCAN's mean masses were 8% off for the electrons of 12 semiconductors and 13% off for the holes of nine, which were mostly too light."}, "notes": ["A carrier's mass is the harmonic mean over directions.", "The distance to the next band is the least at one k-point, among the states within 0.1 eV of the edge.", "Coordinates of k are in the reciprocal axes of the conventional cell."], "values": {"electron_mass_mₑ": 0.36, "electron_masses_by_direction_mₑ": {"along a": 0.2, "along b": 0.48, "along c": 0.75}, "electron_density_of_states_mass_mₑ": 0.41, "effective_density_of_conduction_states_at_300_K_per_cm3": 6.5e+18, "conduction_bottom_at": "zone-boundary point k = (0, 1, 0)", "distance_to_the_next_conduction_band_eV": 0.63, "hole_mass_mₑ": 0.64, "hole_masses_by_direction_mₑ": {"along a": 0.37, "along c": 0.85, "along b": 1.3}, "hole_density_of_states_mass_mₑ": 0.81, "effective_density_of_valence_states_at_300_K_per_cm3": 1.8e+19, "valence_top_at": "Γ", "distance_to_the_next_valence_band_eV": 0.0}, "structure": {"cell": {"a": 3.235, "b": 10.961, "c": 10.811}, "sites": [["Sr", "4c", 0, 0.0986, 0.25], ["Be", "4c", 0, 0.824, 0.25], ["Hf", "8f", 0, 0.3651, 0.0547], ["N", "4a", 0, 0, 0], ["N", "4c", 0, 0.4093, 0.25], ["N", "8f", 0, 0.2563, 0.6134]], "relaxed_in": "r²SCAN", "starting_structure": "a calculated one from the Alexandria database"}, "ground_state": {"method": "r²SCAN", "program": "dft", "energy_above_hull_meV_per_atom": 0, "magnetic_order": "none"}, "notes_on_the_results": {"notes": ["The remaining notes are on the crystal's structure and ground state.", "At its size, the gap in r²SCAN is typically 20 to 40% too narrow, by our tests, and can be under half the real one."]}, "run_times": {"this_property": ["r²SCAN single point with band energies, 6 runs (16 atoms, 180 k-points): from 13 s (bands at 68 k-points) to 51 s (bands at 226 k-points) on 16 vCPUs (Intel Xeon), summing to 2.3 min.", "BoltzTraP2, band interpolation and Boltzmann transport (16 atoms, 7 bands, 758 irreducible k-points): 27 s on 4 vCPUs (Intel Xeon).", "Together these used 38 vCPU-minutes."]}}